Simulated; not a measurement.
{"formula": "BaIr2P2", "space_group": "P3_221", "property": "effective masses", "method": {"name": "r²SCAN without spin–orbit coupling or phonons, as the bare bands' conductivity masses, averaged over each edge's carriers at 300 K", "program": "The DFT code and BoltzTraP2 26.3.1", "known_error": "In our tests against HSE06 with spin–orbit coupling, r²SCAN's mean masses were 8% off for the electrons of 12 semiconductors and 13% off for the holes of nine, which were mostly too light."}, "notes": ["A carrier's mass is the harmonic mean over directions.", "The distance to the next band is the least at one k-point, among the states within 0.1 eV of the edge.", "Spin–orbit coupling on its heavy atoms can change the masses markedly.", "Coordinates of k are in the reciprocal axes of the conventional cell.", "The remaining notes are on the crystal's structure and ground state.", "The ground state's two gaps alone don't show whether spin–orbit coupling has inverted the bands.", "With spin–orbit coupling a gap in r²SCAN is usually too narrow, unless the bands are inverted, so it needn't be nearer the real one than the gap without."], "caution": "The crystal's structure or ground state is in some doubt; see the notes after the results.", "values": {"electron_mass_mₑ": 0.51, "electron_masses_by_direction_mₑ": {"in the ab plane": 0.79, "along c": 0.3}, "electron_density_of_states_mass_mₑ": 2.4, "effective_density_of_conduction_states_at_300_K_per_cm3": 9.1e+19, "conduction_bottom_at": "near k = (0, 0.27, 0.22)", "distance_to_the_next_conduction_band_eV": 0.29, "hole_mass_mₑ": 0.43, "hole_masses_by_direction_mₑ": {"in the ab plane": 0.69, "along c": 0.25}, "hole_density_of_states_mass_mₑ": 1.5, "effective_density_of_valence_states_at_300_K_per_cm3": 4.7e+19, "valence_top_at": "near k = (0.22, 0, 0.11)", "distance_to_the_next_valence_band_eV": 0.27}, "structure": {"cell": {"a": 6.851, "c": 7.23}, "sites": [["Ba", "3a", 0.4052, 0, "2/3"], ["Ir", "3a", 0.8788, 0, "2/3"], ["Ir", "3b", 0.4937, 0, "1/6"], ["P", "6c", 0.1297, 0.7909, 0.0412]], "relaxed_in": "r²SCAN", "starting_structure": "a guess, made by putting other elements into another crystal's structure, and relaxing or resizing it with learned potentials"}, "ground_state": {"method": "r²SCAN", "program": "dft", "energy_above_hull_meV_per_atom": 25, "magnetic_order": "none"}, "notes_on_the_results": {"notes": ["The remaining notes are on the crystal's structure and ground state.", "The crystal lies 25 meV per atom above another structure of this formula, one from Alexandria in space group C2/c.", "In r²SCAN, a gap as narrow as this crystal's is often half the real one, or less."]}, "run_times": {"this_property": ["r²SCAN single point with band energies, 2 runs (15 atoms, 5×5×5 k-mesh): 19 s (bands at 2 k-points) and 45 s (bands at 27 k-points) on 4 vCPUs (Intel Xeon).", "r²SCAN single point with band energies, 5 runs (15 atoms, 5×5×5 k-mesh): from 23 s (bands at 320 k-points) to 70 s (bands at 261 k-points) on 16 vCPUs, summing to 3.1 min.", "BoltzTraP2, band interpolation and Boltzmann transport (15 atoms, 7 bands, 678 irreducible k-points): 15 s on 4 vCPUs (Intel Xeon).", "Together these used 54 vCPU-minutes."]}}